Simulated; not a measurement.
{"formula": "Sr2ZnCoO2S2", "space_group": "P3m1", "property": "altermagnetism and spin splitting", "method": {"name": "r²SCAN", "program": "dft", "known_error": "Its classing of a given order agreed with a second analysis for all 137 antiferromagnets in our tests, so it is as sure as the calculated order and structure."}, "notes": ["These values belong to the calculated collinear order, which may well not be the real one, and another order would have others.", "The remaining notes are on the crystal's structure and ground state.", "r²SCAN can choose the wrong magnetic order, or give one to a crystal that really has none.", "r²SCAN puts the magnetic metals Cr, Fe and Co too low in energy beside many of their compounds, so this crystal's energy above the hull may be too high."], "caution": "The crystal's structure or ground state is in some doubt; see the notes after the results.", "structure": {"cell": {"a": 3.908, "c": 11.4}, "sites": [["Sr", "1a", 0, 0, 0], ["Sr", "1b", "1/3", "2/3", 0.4911], ["Zn", "1c", "2/3", "1/3", 0.7273], ["Co", "1c", "2/3", "1/3", 0.2311], ["O", "1c", "2/3", "1/3", 0.0687], ["O", "1c", "2/3", "1/3", 0.5624], ["S", "1a", 0, 0, 0.2946], ["S", "1b", "1/3", "2/3", 0.8029]], "relaxed_in": "r²SCAN", "starting_structure": "a calculated one from the Open Quantum Materials Database"}, "values": {"is_altermagnet": false, "largest_spin_moment_within_a_sphere_μB": 2.2}, "ground_state": {"method": "r²SCAN", "program": "dft", "energy_above_hull_meV_per_atom": 5, "magnetic_order": "antiferromagnetic"}, "notes_on_the_results": {"notes": ["In the calculated order, spins are opposed in 2/3 of the Co–Co pairs at 3.91 Å. The real crystal's pattern can be another.", "It isn't an altermagnet, since a translation takes one spin's atoms to the other's, which makes the two spins' bands the same at every k-point. None of the orders that were searched is one.", "The remaining notes are on the crystal's structure and ground state.", "A non-collinear magnetic order, of which none was calculated, is likely to be lower.", "Without a U, the gap in r²SCAN of a compound with moments on an open d shell can be several times too narrow."]}}